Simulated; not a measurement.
{"series": "CCO* → C2* + O* on Mo(110)", "what_changes": "the layer that covers the face", "about": "These values are gathered from the members' own records, and the series may have further members that aren't given here. A pair of members is compared in the methods that have both. The methods disagree on it if two put it in opposite orders, each by more than any stated margin, and it's otherwise too close to tell if one is within that margin. Signs are counted likewise. A percentage is null where the mean size is within the margin. Agreement between methods doesn't show that they're right.", "quantities": [{"quantity": "the top above the reactants, in eV", "methods_and_checks": ["Plane-wave PAW DFT. rev-vdW-DF2 made the structures and vibrations, from starts that learned potentials proposed, and r²SCAN+rVV10, optB88-vdW and RPBE are single points on those structures. optB88-vdW is close kin to rev-vdW-DF2, so their agreement shows little. RPBE has no dispersion, so it binds large fragments too weakly, to the slab and to each other. A star marks what is adsorbed. Energies are electronic, with no zero-point energy unless they say so. PET-MAD ran with D3 dispersion. A covered cell keeps its whole layer, and no barrier to getting through that is counted. Against 15 barriers of small molecules on Ru, Rh, Ir and NiAl, derived from measurements (three are those of functionals that match molecular beams, one of them RPBE), the mean absolute error was 0.41 eV (46% of the mean size) in rev-vdW-DF2, 0.50 (55%) in r²SCAN+rVV10, 0.35 (39%) in optB88-vdW and 0.16 (18%) in RPBE. On average rev-vdW-DF2 put the 7 from the gas 0.56 eV (77%) too low, the 5 splittings on the surface 0.29 eV (31%) too low and the 3 recombinations 0.28 eV (22%) too high. In rev-vdW-DF2, 29 differences between them of over 0.2 eV (0.87 on average) were 58% off, and 86% had the right sign. So rev-vdW-DF2 missed our pass mark (0.2 eV and 25%, with differences under 50% off and 85% right in sign). RPBE met it. Trends between faces are barely tested. No measured case had a halogen, a precursor or a large ligand, or was on Mo or a silicide. That check is of clean faces. Among spectators only two values were checked, water's binding among O on Ru and CO's barrier to burning among O on Rh (with 0.44 of a layer, against the measured 0.5), and the mean absolute error was 0.18 eV (20% of the mean size) in rev-vdW-DF2, 0.33 (37%) in r²SCAN+rVV10, 0.18 (21%) in optB88-vdW and 0.27 (30%) in RPBE. These are too few for a pass."], "members": [{"member": "none", "rev-vdW-DF2": 0.53, "r²SCAN+rVV10": 0.51, "optB88-vdW": 0.52, "RPBE": 0.72}, {"member": "O*, 12 in the cell, or 10.7 a nm²", "note": "Its own record lists doubts. ", "r²SCAN+rVV10": 2.17, "optB88-vdW": 2.24, "RPBE": 2.9}]}]}